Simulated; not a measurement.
{"title": "On bare amorphous HfO₂, PCl₃ hands one Cl to one Hf atom, while the rest of it bonds to an O atom", "sort": "barrier of a ligand's transfer to an oxide", "process": "A model of a step in thermal atomic layer etching. Materials and reagents are varied systematically, so this pair needn't be a known or workable etch.", "equation": "O* + PCl₃ → O–PCl₂* + Cl*", "notation": "A star marks what is bound to the surface. Each gas is the one written molecule, though some would condense or form dimers, as those of Al and Ga do strongly.", "surface": "bare amorphous HfO₂. The reacting atom is one of the top Hf atoms, chosen for its low coordination. It starts with 5 O as neighbours. Only paths that hand the ligand to that atom were searched.", "series": [{"series": "On oxides, PCl₃ hands one Cl to a metal atom, while the rest of it bonds to an O atom", "what_changes": "the surface", "here": "bare amorphous HfO₂"}, {"series": "On bare amorphous HfO₂, a reagent hands one Cl to one Hf atom, while the rest of it bonds to an O atom", "what_changes": "the reagent", "here": "PCl₃"}], "method": {"slab": "The slab was cut from a glass that the learned potential PET-MAD-S 1.6 quenched from the melt, and that r²SCAN+rVV10 relaxed to zero stress. Its lower part is held, and carries three split water molecules. That potential placed the water, and annealed the slab, and r²SCAN+rVV10 then chose among several forms. For this record DFT relaxed all but the 49 held atoms of the slab's 93 (Hf₂₈H₆O₅₉), in a periodic cell of 11.05 by 10.82 Å at 92° (1.19 nm²) that is 27.5 Å high.", "dft": "Plane-wave PAW DFT, with a cutoff of 540 eV (around which the plane waves fade out), the Γ point alone, Gaussian smearing of 0.02 eV and a dipole correction. Each gas is one molecule in a box, at the same cutoff. Structures were converged on r²SCAN+rVV10's own forces, to 0.03 eV/Å unless a doubt says otherwise, by our optimiser, in which a learned potential only chooses the next point. Each energy is then a single point with a search for lower electronic states, magnetic ones included. The values in HSE06-D3(BJ), rev-vdW-DF2, RPBE and ωB97M-V are such single points on r²SCAN+rVV10's structures, and not those methods' own minima or saddles. RPBE has no dispersion term, so can put a state that dispersion binds, as it does a large adsorbed molecule, far too high.", "search": "Paths were searched with the potential PET-MAD (PET-MAD-S 1.6, learned from r²SCAN without spin), with D3(BJ) added. From 24 choices of reacting atoms it relaxed 216 poses with the bonds half made, tried to climb from 33 of them to saddles, and drove the bonds from 20 other starts, and found 20 paths, repeats included. The choices were of these sorts: P goes to a bridging O of the same Hf atom; P goes to a bridging O that isn't bonded to that Hf atom. One of the lowest paths was then tried in DFT. A lower path, or another reaction altogether, may exist. Any barrier between the gas and the path's start wasn't searched for in DFT.", "zero_point_terms": "They are harmonic, from the vibrations of 13 atoms at and around the reacting bonds, with all the others held."}, "known_errors": ["This sort of step hasn't been checked against measurements on surfaces.", "A search with twice the effort and another seed led DFT to a highest saddle or a product over 0.1 eV lower in 8 of 28 repeated cases (by up to 1.19 eV), and to another sort of outcome in 3. On bare oxides alone, it found a lower one in 4 of 7. A finer k-mesh changed 14 cases' energies by 0.003 eV on average (0.4% of their mean size), and by at most 0.01.", "Molecules and crystals passed our check of the changes between like cases, against measured or tabulated enthalpies, which include the vibrations that these energies lack. r²SCAN+rVV10's mean errors, with their shares of the enthalpies' mean size, were 0.17 eV (5%) for 19 sublimations of halides, 0.10 eV (9%) for 13 gaseous dimers and adducts, 0.31 eV (33%) for 9 gas reactions that each exchange two to four F for Cl (half of it from InF₃ alone) and 0.33 eV (35%) for 4 reactions that form gaseous acetylacetonates. In the first two groups its values mostly lie above the enthalpies. On r²SCAN+rVV10's structures the four shares were 4, 8, 50 and 52% in HSE06-D3(BJ); 11, 10, 39 and 46% in rev-vdW-DF2; 43, 42, 41 and 53% in RPBE; 4, 5, 35 and 24% in ωB97M-V.", "Energies are electronic ones, extrapolated to no smearing, with no zero-point, thermal or entropy terms and no spin–orbit coupling. They hold for this slab and coverage, and the slab's size wasn't varied for this case.", "Products in which the halogen has also taken the site of one of the surface's O weren't sought, so the series leave out the few that turned up. "], "doubts": ["This is one patch of 1.2 nm² of one glass, whose sites differ from each other and from other patches'.", "Some of these results are doubtful; see the notes after them."], "reacting_bonds": {"site_and_mechanism": "P goes to a bridging O that isn't bonded to that Hf atom", "bonds_to_form": ["Cl96–Hf84", "P94–O82"], "bonds_to_break": ["P94–Cl96"]}, "outcome": "No barrier was found along this path. DFT followed it downhill to the reacted state. It starts 0.29 eV below the reactants apart, with the gas's nearest atom 3.7 Å from one of the surface's.", "values": [{"quantity": "barrier from the path's start to its end", "definition": "No saddle was found, in r²SCAN+rVV10. The other methods didn't test that.", "eV": {"r²SCAN+rVV10": 0.0}}, {"quantity": "reaction energy", "definition": "The energy of the path's end less that of the reactants apart. It's negative where the step releases energy. The product is the minimum in which this path ends, and may not be the lowest.", "eV": {"r²SCAN+rVV10": -2.97, "HSE06-D3(BJ)": -3.13, "rev-vdW-DF2": -2.53, "RPBE": -1.26, "ωB97M-V": -3.09}, "agreement": "The slab's 4 methods with dispersion agree on the sign, and span 0.60 eV, or 20% of r²SCAN+rVV10's value. RPBE, without dispersion, has the same sign as r²SCAN+rVV10.", "zero_point_term_to_add_eV": {"r²SCAN+rVV10": 0.04}}, {"quantity": "reaction energy to the lowest product found", "definition": "The same equation's energy, to the lowest product of a separate search over sites and conformers, which a learned potential proposed and DFT relaxed. No path to that product was calculated. This case's series take this value. Its route or site: P goes to a bridging O that isn't bonded to that Hf atom. In it O82 is bonded to P94, Hf74 and Hf64; Hf84 is bonded to O81, O68, O78, O83, O54 and Cl96; P94 is bonded to O82, Cl97 and Cl95; Cl96 is bonded to Hf84.", "eV": {"r²SCAN+rVV10": -3.57, "HSE06-D3(BJ)": -3.72, "rev-vdW-DF2": -3.12, "RPBE": -1.84, "ωB97M-V": -3.71}, "agreement": "The slab's 4 methods with dispersion agree on the sign, and span 0.60 eV, or 17% of r²SCAN+rVV10's value. RPBE, without dispersion, has the same sign as r²SCAN+rVV10."}], "states": {"about": "All of these are r²SCAN+rVV10's, unless a key names another method. An atom's number is its place in the cell, and a bonded neighbour is any atom within about 1.3 times the sum of the covalent radii, which at a saddle can be a mere contact. Energies count from the surface before the step, with any arriving gas far away. A slab's gap and edges are those of the whole thin slab at its k-points, surface states and underside included, so they aren't the material's own. Where a molecule has no bound empty level, its LUMO is a state of its box. The dipole is the whole cell's, and is positive where its positive end is on top.", "in_order": [{"state": "the surface before the step", "is": "a minimum", "bonded_neighbours_Å": {"O82": "Hf64 1.97, Hf74 2.01", "Hf84": "O68 2.01, O83 2.01, O54 2.02, O81 2.06, O78 2.22"}, "bader_charges_e": {"O82": -1.26, "Hf84": 2.67}, "gap_eV": {"r²SCAN+rVV10": 4.29, "HSE06-D3(BJ)": 5.35}, "band_edges_from_the_vacuum_eV": {"r²SCAN+rVV10": {"highest_filled": -7.09, "lowest_empty": -2.8}, "HSE06-D3(BJ)": {"highest_filled": -7.79, "lowest_empty": -2.43}}, "dipole_e_Å": -0.37}, {"state": "the arriving gas", "is": "a molecule of PCl₃", "lengths_Å": {"P94–Cl96": 2.06}, "bonded_neighbours_Å": {"P94": "Cl96 2.06, Cl95 2.06, Cl97 2.06", "Cl96": "P94 2.06"}, "bader_charges_e": {"P94": 1.64, "Cl96": -0.55}, "homo_lumo_gap_eV": {"r²SCAN+rVV10": 5.21, "HSE06-D3(BJ)": 6.04}}, {"state": "the path's start", "is": "no minimum, but the point from which DFT's free relaxation began, as the potential's search placed it", "energy_eV": -0.29, "lengths_Å": {"Cl96–Hf84": 4.23, "P94–O82": 3.66, "P94–Cl96": 2.07}}, {"state": "the path's end", "is": "a minimum", "energy_eV": -2.97, "lengths_Å": {"Cl96–Hf84": 2.39, "P94–O82": 1.59, "P94–Cl96": 3.2}, "bonded_neighbours_Å": {"O82": "P94 1.59, Hf64 2.24, Hf74 2.33", "Hf84": "O81 2.02, O68 2.09, O83 2.16, O54 2.17, O78 2.18, Cl96 2.39", "P94": "O82 1.59, Cl95 2.09, Cl97 2.18", "Cl96": "Hf84 2.39"}, "bader_charges_e": {"O82": -1.52, "Hf84": 2.67, "P94": 1.85, "Cl96": -0.66, "sum over the atoms from the gas": 0.1}, "gap_eV": {"r²SCAN+rVV10": 4.12, "HSE06-D3(BJ)": 5.06}, "dipole_e_Å": -0.62, "other_bonds_since_the_reactants": "Hf74–Cl97 formed"}]}, "structures": {"about": "Positions in Å of the reacting groups and the atoms that hold them, with the vacuum along +z. The minima and saddles are r²SCAN+rVV10's. The slab is periodic in its plane, so two bonded atoms may be printed a cell apart.", "the path's start": "O54 0.50 6.81 13.91; Hf64 2.33 10.18 14.92; O68 3.05 8.14 14.27; Hf74 4.62 11.88 16.34; O78 0.85 4.97 15.83; O81 3.35 5.30 15.57; O82 3.10 10.61 16.69; O83 0.99 8.46 15.94; Hf84 1.97 6.81 15.31; P94 2.67 9.24 20.05; Cl95 2.08 8.16 21.70; Cl96 3.73 7.78 19.03; Cl97 4.22 10.32 20.88", "the path's end": "O54 0.49 6.83 13.95; Hf64 2.30 10.06 14.74; O68 3.07 8.13 14.27; Hf74 4.73 12.11 16.26; O78 0.96 4.90 15.79; O81 3.44 5.36 15.13; O82 3.22 10.41 16.75; O83 1.04 8.66 15.80; Hf84 2.04 6.77 15.47; P94 3.39 9.78 18.20; Cl95 5.11 8.61 17.97; Cl96 2.37 6.77 17.83; Cl97 4.38 11.55 19.00"}, "notes_on_the_results": {"doubts": ["Off the path, the search met a minimum at -1.09 eV in r²SCAN+rVV10, in which bonds have already changed (O78–P94 and Hf79–Cl95 formed, and P94–Cl95 parted). So there may be an easier way, and no value counts from it."]}, "run_times": ["search for a molecule's low forms with the learned potential OrbMol-v2 (4 atoms): 13 s on 8 vCPUs (Intel Xeon).", "search for the step's paths with the learned potential PET-MAD and D3(BJ) (97 atoms): 2,841 s on 16 vCPUs (Intel Xeon).", "r²SCAN+rVV10 relaxation, with the learned potential PET-MAD choosing the steps, 8 runs (93 to 97 atoms): 60 to 143 s each on 16 vCPUs (AMD EPYC, Intel Xeon).", "r²SCAN+rVV10 single point, with a search for lower electronic states, 10 runs (93 to 97 atoms): 95 to 422 s each on 16 vCPUs (AMD EPYC, Intel Xeon).", "r²SCAN+rVV10 relaxation of a molecule in the DFT code, with the learned potential PET-MAD choosing the steps (4 atoms): 23 s on 8 vCPUs (AMD EPYC).", "r²SCAN+rVV10 single point of a molecule in the DFT code, with a search for lower electronic states (4 atoms): 28 s on 8 vCPUs (AMD EPYC).", "r²SCAN+rVV10 search for saddles and their ends in the DFT code, with the learned potential PET-MAD choosing the steps (97 atoms): 201 s on 16 vCPUs (AMD EPYC).", "search for the lowest product with the learned potential PET-MAD and D3(BJ) (97 atoms): 546 s on 16 vCPUs (AMD EPYC).", "rev-vdW-DF2 single point, with a search for lower electronic states, 2 runs (93 to 97 atoms): 52 to 57 s each on 16 vCPUs (AMD EPYC).", "RPBE single point, with a search for lower electronic states, 2 runs (93 to 97 atoms): 36 to 104 s each on 16 vCPUs (AMD EPYC, Intel Xeon).", "HSE06-D3(BJ) single point, with a search for lower electronic states (97 atoms): 473 s on 16 vCPUs (AMD EPYC).", "ωB97M-V single point, with a search for lower electronic states (97 atoms): 3,032 s on 16 vCPUs (Intel Xeon).", "rev-vdW-DF2 single point of a molecule in the DFT code, with a search for lower electronic states (4 atoms): 19 s on 8 vCPUs (Intel Xeon).", "RPBE single point of a molecule in the DFT code, with a search for lower electronic states (4 atoms): 11 s on 8 vCPUs (Intel Xeon).", "HSE06-D3(BJ) single point of a molecule in the DFT code, with a search for lower electronic states (4 atoms): 16 s on 8 vCPUs (AMD EPYC).", "ωB97M-V single point of a molecule in the DFT code, with a search for lower electronic states (4 atoms): 55 s on 8 vCPUs (Intel Xeon).", "HSE06-D3(BJ) single point, with a search for lower electronic states (93 atoms): 19 s on one H200.", "ωB97M-V single point, with a search for lower electronic states (93 atoms): 41 s on one H200.", "rev-vdW-DF2 single points on 2 structures in the DFT code, with a search for lower electronic states (97 atoms): 196 s on 16 vCPUs (Intel Xeon).", "RPBE single points on 2 structures in the DFT code, with a search for lower electronic states (97 atoms): 95 s on 16 vCPUs (AMD EPYC).", "HSE06-D3(BJ) single points on 2 structures in the DFT code, with a search for lower electronic states (97 atoms): 32 s on one H200.", "ωB97M-V single points on 2 structures in the DFT code, with a search for lower electronic states (97 atoms): 73 s on one H200.", "r²SCAN+rVV10 force constants by finite differences in the DFT code, 3 runs (93 to 97 atoms): 609 to 983 s each on 16 vCPUs (AMD EPYC, Intel Xeon).", "r²SCAN+rVV10 force constants by finite differences in the DFT code (4 atoms): 55 s on 8 vCPUs (AMD EPYC)."]}